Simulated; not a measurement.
{"formula": "Zr6Fe2Au", "space_group": "Immm", "property": "relaxed structure and formation energy", "method": {"name": "r²SCAN", "program": "our DFT code", "known_error": "On magnetic metals in our tests, it missed measured formation enthalpies by 0.08 eV per atom and volumes by 2% on average. Its competing phases and elements may have used any of our builds. Put on one zero, their energies agreed within 0.13 meV per atom in nine of ten, but about one magnetic run in fifty ended in another state."}, "notes": ["A learned potential took the relaxation's first steps, and DFT finished it. No distortion of lower symmetry was looked for, except any that an order of spins or orbitals brings, so the crystal may be unstable against one.", "The values with spin–orbit coupling rest on a further run, with no atom moved and the spins started along c. All the others leave it out. In our tests on six compounds, our DFT code and VASP differed by 0.01 eV per atom on average in the coupling's effect on the formation energy.", "The hull is built from a list of measured and predicted phases of these elements, in the same method. Most of those were relaxed by a learned potential and then loosely by DFT, which in a few left the potential's cell as it was.", "In our tests the cohesive energies of 22 transition metals missed by 0.4 eV per atom on average, and a compound carries its elements' errors in proportion.", "The states at the Fermi level are averaged over about 0.1 eV.", "A label such as Zr1 counts that element's sites, in the structure's order.", "The formation energy is relative to ω-Zr (lower in r²SCAN than its usual form), ferromagnetic bcc Fe and fcc Au.", "Our list of phases has no other structure of this formula, so none was compared.", "r²SCAN puts the magnetic metals Cr, Fe and Co too low in energy beside many of their compounds, so one that has been made can seem unstable, most of all where that element is among its competing phases. In our tests, the formation energies of CoSb, Co₂P, Zr₂Co, HfCo₂, FeGe, FeSi and Cr₃Si lay about 0.1 to 0.2 eV per atom above measured ones, but those of Pt's alloys with Cr or Fe (CrPt₃, FePt, FePt₃ and Fe₃Pt) lay about as far below.", "r²SCAN can give a metal moments that are too large, or that the real one lacks, and can choose the wrong order."], "caution": "Some of these results are doubtful; see the notes after them.", "values": {"formation_energy_eV_per_atom": -0.111, "energy_above_hull_meV_per_atom": 122, "cohesive_energy_eV_per_atom": 5.32, "band_gap_eV": 0.0, "states_at_fermi_level_per_eV_per_atom": 0.81, "unenhanced_sommerfeld_coefficient_mJ_per_K2_per_mol_of_atoms": 1.91, "density_g_per_cm3": 7.95, "volume_Å3_per_atom": 19.87, "magnetic_order": "antiferromagnetic", "kind_of_order_is_decided_in_this_method": true, "net_moment_μB_per_formula_unit": 0.0, "formation_energy_with_spin_orbit_eV_per_atom": -0.124, "band_gap_with_spin_orbit_eV": 0.0, "states_at_fermi_level_with_spin_orbit_per_eV_per_atom": 0.81, "dimensions_of_bonding": 3, "is_polar": false, "nearest_neighbours_Å": {"Fe–Fe": 2.42, "Zr–Fe": 2.58, "Zr–Au": 2.88}, "neighbours": {"Zr1": "2 Fe at 2.58 and 2.95 Å, 2 Au at 2.88 and 3.11 Å and 9 Zr at 3.14 to 3.46 Å", "Zr2": "3 Fe (1 at 2.59 and 2 at 2.74 Å), 1 Au at 3.08 Å and 10 Zr at 3.14 to 3.62 Å", "Zr3": "3 Fe (2 at 2.68 and 1 at 2.78 Å), 2 Au at 2.98 and 3.19 Å and 10 Zr at 3.25 to 3.62 Å", "Fe1": "8 Zr (2 at 2.58, 4 at 2.74 and 2 at 2.78 Å), 1 Fe at 2.88 Å and 1 Au at 2.90 Å", "Fe2": "1 Fe at 2.42 Å and 8 Zr (2 at 2.59, 4 at 2.68 and 2 at 2.95 Å)", "Au1": "12 Zr (4 at 3.08, 4 at 3.11 and 4 at 3.19 Å) [icosahedron]", "Au2": "8 Zr (4 at 2.88 and 4 at 2.98 Å) and 2 Fe at 2.90 Å"}, "lowest_mixture_of_other_formulas": [{"formula": "Zr3Au", "space_group": "Pm-3n", "share_of_atoms": 0.444, "formation_energy_eV_per_atom": -0.375, "structure_is_from": "the Materials Project"}, {"formula": "ZrFe2", "space_group": "Fd-3m", "share_of_atoms": 0.333, "formation_energy_eV_per_atom": -0.199, "structure_is_from": "the Materials Project"}, {"formula": "Zr", "share_of_atoms": 0.222}], "energy_above_that_mixture_meV_per_atom": 122}, "structure": {"cell": {"a": 8.438, "b": 8.669, "c": 9.777}, "sites": [["Zr", "8l", 0, 0.3005, 0.2358], ["Zr", "8m", 0.1928, 0, 0.1706], ["Zr", "8n", 0.2948, 0.3097, 0], ["Fe", "4g", 0, 0.1659, 0], ["Fe", "4i", 0, 0, 0.3763], ["Au", "2b", 0, 0.5, 0.5], ["Au", "2d", 0.5, 0, 0.5]], "relaxed_in": "r²SCAN", "before_relaxation": {"source": "a calculated one from the Alexandria database", "space_group": "Immm", "cell": {"a": 8.425, "b": 8.7, "c": 9.743}, "sites": [["Zr", "8l", 0, 0.2977, 0.234], ["Zr", "8m", 0.1934, 0, 0.1704], ["Zr", "8n", 0.3, 0.3134, 0], ["Fe", "4g", 0, 0.1661, 0], ["Fe", "4i", 0, 0, 0.367], ["Au", "2b", 0, 0.5, 0.5], ["Au", "2d", 0.5, 0, 0.5]]}}, "notes_on_the_results": {"notes": ["In its magnetic order, a distortion shifts atoms by up to 0.02 Å, which is averaged out in the structure that is given."]}, "run_times": {"relaxation_and_ground_state": ["The learned potential PET-OMat, first guess at the structure, which DFT may not use (18 atoms): 16 s on 4 vCPUs (AMD EPYC).", "Our DFT code, r²SCAN single point (18 atoms, 3×3×3 k-mesh, spin-polarised): 8.7 min on 4 vCPUs (Intel Xeon).", "Our DFT code, r²SCAN single point (18 atoms, 96 k-points, spin-polarised, light settings): 88 s on 16 vCPUs (Intel Xeon).", "Our DFT code, r²SCAN relaxation, 9 runs: from 27 s (18 atoms, 108 k-points, 8 steps) to 5.0 min (36 atoms, 64 k-points, spin-polarised, 6 steps) on 16 vCPUs (Intel Xeon), summing to 19 min.", "Our DFT code, r²SCAN single point, 2 runs (18 atoms): 25 s (96 k-points, light settings) and 2.3 min (3×3×3 k-mesh, spin-polarised) on 4 vCPUs (Intel Xeon).", "Our DFT code, r²SCAN single point, 32 runs (spin-polarised): from 16 s to 4.5 min (both of those: 18 atoms, 96 k-points, light settings) on 16 vCPUs, summing to 45 min.", "Our DFT code, r²SCAN single point with band energies (36 atoms, 128 k-points, bands at 106 k-points, spin-polarised): 8.0 min on 16 vCPUs (Intel Xeon).", "Our DFT code, r²SCAN single point with density of states (36 atoms, 30 k-points, 240-point k-mesh for the density of states, spin-polarised): 2.2 min on 16 vCPUs (Intel Xeon).", "Our DFT code, r²SCAN+SOC single point with density of states (36 atoms, 30 k-points, 240-point k-mesh for the density of states): 10 min on 16 vCPUs (Intel Xeon).", "Together these used 24 vCPU-hours."]}}